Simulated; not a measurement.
{"property": "hyperfine couplings of a paramagnetic defect, as ESR and ENDOR would see them", "host": "bixbyite In₂O₃", "formula": "In2O3", "defect": "Mg on a site of In next to N on a site of O", "symbol": "Mg_In–N_O", "charge": 2, "spin_S": "1", "lies_on": "site 2 of In's 2 kinds (6 O at a mean 2.19 Å in the crystal)", "method": "Every coupling is calculated by DFT, and not measured, in the plane-wave PAW program VASP 6.6.1 (a patched build), with the tensors as in Szász, Hornos, Marsman and Gali (Phys. Rev. B 88, 075202). Each is under its method's name: the screened hybrid HSE06; DD-PBE0, an unscreened hybrid with a share of 1/ε∞ = 0.232 of exact exchange (with ε∞ from r²SCAN in our DFT code); the meta-GGA r²SCAN; or the GGA PBEsol. With less exact exchange a trapped carrier tends to spread further. The cell has 160 sites, on r²SCAN's lattice from our DFT code, with the Γ point alone, a cutoff of 405 eV and the PAW files In_d, Mg_pv, N and O. The starting structure and the spin came from an earlier search over sites, shapes and spins, in r²SCAN and HSE06 in our DFT code. HSE06 relaxed it at that spin, aiming at forces under 0.05 eV/Å. Each method was then made self-consistent at that one structure and spin, from HSE06's orbitals. The contact term includes VASP's perturbative term for the core's polarisation at N and O, which VASP finds with a GGA's potential in every method. It leaves out the frozen core's polarisation at In and Mg. The calculation is scalar-relativistic, with no spin–orbit coupling, and so has no g shift and no orbital term. It has no vibrations either. Nuclear spins, moments and abundances are from EasySpin's table, after Stone (IAEA INDC(NDS)-0658 and 0650).", "lab_check": "For nuclei other than transition-metal guests' own, the method passed its check against 73 measured couplings of 45 centres: HSE06's median error in a coupling's size was 7%, with 65 within 30%. DD-PBE0's was 7%, r²SCAN's 10% and PBEsol's 19%. HSE06's median error in 16 measured quadrupole couplings' sizes was 8%, and 58 of 71 centres had the point group of their source's model. Signs weren't checked, and many of the measured values were read from abstracts or from others' tables. Another 8 measured centres have no finished calculation.", "known_error": "In tests in HSE06 on a few centres, the largest coupling of the atom with the most spin changed by up to 7% in a cell twice as large (5 centres, in SiC, AlN, Si₃N₄ and HfO₂), by up to 3% with a higher cutoff and finer grids (9 centres), and by under 1% when relaxed further (10). In the first two of those tests, weaker couplings changed by up to 11% and 6%. All of those were at the Γ point. For five more centres in smaller cells of InGaZnO₄, In₂O₃ and ZnO, three of them at a mean-value point, the higher cutoff and finer grids changed none by over 4%. In narrower gaps the spin reaches further, and the errors are larger: for Se⁺ in Si, in PBEsol, 512 sites on a mesh changed the nearest Si's coupling by about 20%, and a weaker one by over a factor of two. Each PAW file was tested on a few small radicals or free ions, against all-electron X2C in PySCF in the same functional, with the coupling's operator by our own code. Each isotope below has VASP's error in a for the worst test with s-like spin, and for the worst with pure p or d spin, whose a comes from polarisation alone, where there was such a test. Those errors are percentages of the all-electron HSE06 value, and a positive one lies on the side away from zero. With p or d spin, much of r²SCAN's and PBEsol's difference from HSE06 in a is this error in the core's treatment, so b and the atoms' spins compare the functionals more fairly. The field gradients weren't tested in that way. Quadrupole couplings of B, Zn, Ga, Ge and In may be somewhat off. Searching 61 defects again, with three times the random moves, found a lower state at 7 of their 183 stable charges (4%).", "definitions": "Couplings are for H = S·A·I, with the state's whole spin S, and include the sign of the isotope's magnetic moment. The isotropic part a is the contact term. The axial part b is half of the dipolar principal value of largest size, so an axial tensor has a + 2b along its axis and a − b across it. At g = 2, 28.0 MHz splits a line by 1 mT. Vzz is the electric field gradient's principal value of largest size, and η is |Vxx − Vyy|/|Vzz|. In the methods other than HSE06, b and Vzz are from the principal values whose axes lie nearest to HSE06's. An atom's spin is the net spin, in electrons, of all the space that is nearer to it than to any other atom, so a vacancy's is shared among its neighbours. The parts by angular momentum are those within its PAW sphere, which misses much of a diffuse orbital and can take in some of a neighbour's. Places are in Å from the defect's middle. They and the axes are in the Cartesian frame of the primitive cell below. A small v is a vacancy.", "structure_in_HSE06": {"in_words": "One Mg lies 0.49 Å from a 6-fold site of In, with 5 O at 1.99 to 2.16 Å and 1 N at 2.33 Å. One N lies 0.77 Å from a 4-fold site of O, with 1 O at 1.26 Å, 1 Mg at 2.33 Å and 2 In at 2.51 to 2.55 Å. Those two atoms are 2.33 Å apart. Of the host's other atoms, these have drawn apart: In–O from 2.23 to 3.22 Å.", "atoms_as_element_x_y_z_spin": ["Mg -1.11 -0.25 0.28 0.01", "N 1.11 0.25 -0.28 1.24", "O 0.99 -0.60 0.64 0.56", "O -1.75 -1.68 1.49 0.00", "O -1.75 1.19 -0.95 0.02", "O -1.42 1.08 1.83 0.00", "O -1.42 -1.56 -1.29 0.00", "In 2.38 -0.28 -2.37 0.02", "In 2.41 2.42 0.01 0.02", "O 3.61 1.12 -1.28 0.03", "O 3.28 1.19 1.50 0.01", "O 3.28 -1.67 -0.96 0.01"]}, "spin_on_all_atoms_by_element": {"HSE06": {"In": 0.05, "Mg": 0.01, "N": 1.24, "O": 0.7}, "DD-PBE0": {"In": 0.05, "Mg": 0.01, "N": 1.24, "O": 0.71}, "r²SCAN": {"In": 0.05, "Mg": 0.01, "N": 1.22, "O": 0.73}, "PBEsol": {"In": 0.07, "Mg": 0.01, "N": 1.14, "O": 0.78}}, "isotopes": {"¹⁴N": {"I": "1", "γ/2π_MHz/T": 3.078, "Q_barn": 0.02044, "natural_abundance_percent": 99.632, "tests_on_radicals": {"with s-like spin": {"all_electron_a_in_HSE06_MHz": 127, "VASP's_error_percent": {"HSE06": 2, "r²SCAN": 13, "PBEsol": 5}}, "with pure p spin": {"all_electron_a_in_HSE06_MHz": 26.2, "VASP's_error_percent": {"HSE06": 6, "r²SCAN": 67, "PBEsol": 22}}, "VASP's_error_in_b_in_HSE06_percent": 3}}, "²⁵Mg": {"I": "5/2", "γ/2π_MHz/T": -2.608, "Q_barn": 0.199, "natural_abundance_percent": 10.0, "tests_on_radicals": {"with s-like spin": {"all_electron_a_in_HSE06_MHz": -177, "VASP's_error_percent": {"HSE06": 0, "r²SCAN": -6, "PBEsol": 0}}, "VASP's_error_in_b_in_HSE06_percent": 1}}, "¹⁷O": {"I": "5/2", "γ/2π_MHz/T": -5.774, "Q_barn": -0.0256, "natural_abundance_percent": 0.038, "tests_on_radicals": {"with s-like spin": {"all_electron_a_in_HSE06_MHz": -275, "VASP's_error_percent": {"HSE06": 3, "r²SCAN": 15, "PBEsol": 6}}, "with pure p spin": {"all_electron_a_in_HSE06_MHz": -58.8, "VASP's_error_percent": {"HSE06": 5, "r²SCAN": 69, "PBEsol": 19}}, "VASP's_error_in_b_in_HSE06_percent": 2}}, "¹¹⁵In": {"I": "9/2", "γ/2π_MHz/T": 9.386, "Q_barn": 0.77, "natural_abundance_percent": 95.71, "tests_on_radicals": {"with s-like spin": {"all_electron_a_in_HSE06_MHz": 3007, "VASP's_error_percent": {"HSE06": -3, "r²SCAN": 0, "PBEsol": 1}}, "with pure p spin": {"all_electron_a_in_HSE06_MHz": -489, "VASP's_error_percent": {"HSE06": -3, "r²SCAN": 2, "PBEsol": -2}}, "VASP's_error_in_b_in_HSE06_percent": 0}}}, "about_the_shells": "No symmetry was imposed on the runs. The approximate point group has those of the crystal's operations that keep the nearby atoms within 0.07 Å (0.2 Å in a flexible network, if its bonds match), and the main spins and their couplings within 15%, in HSE06 or on a mesh if one was run. Spins and tensors are averaged over it, since the supercell and its k-point often have less symmetry than the defect. Where they split like nuclei by more than that, the group found is too low. A shell is the nuclei of one element that lie about as far from the defect's middle and whose principal values match within about 5% of the largest, by symmetry or by chance. Its values are their mean, and its place, neighbours and axis are those of one of them. Only the defect's own atoms, those with the most spin and the most strongly coupled are given, and none that lies nearly as close to the defect's image in the next cell. The values are for one frozen structure, whose spin can be gathered on fewer atoms than ESR finds. A real centre that hops or tunnels between like distortions shows their average, and one on another of the host's sites may differ.", "approximate_point_group": "C1", "shells": [{"nucleus": "¹⁴N", "count": 1, "role": "the defect's own and the one with the most spin in HSE06", "place_Å": "1.11 0.25 -0.28", "neighbours": "1 O at 1.26 Å, 1 Mg at 2.33 Å and 2 In at 2.51 to 2.55 Å", "spin_on_each_atom": {"HSE06": 1.243, "DD-PBE0": 1.238, "r²SCAN": 1.217, "PBEsol": 1.143}, "spin_in_its_sphere_in_HSE06": {"s": 0.029, "p": 0.825}, "isotropic_a_MHz": {"HSE06": 19.4, "DD-PBE0": 18.6, "r²SCAN": 36.0, "PBEsol": 12.3}, "core's_part_of_a_in_HSE06_MHz": -33.5, "axial_b_MHz": {"HSE06": -17.5, "DD-PBE0": -17.4, "r²SCAN": -17.4, "PBEsol": -15.5}, "principal_values_in_HSE06_MHz": [39.1, 34.8, -15.6], "axis_of_b_in_HSE06": "-0.09 -0.67 0.74", "quadrupole_coupling_eQVzz/h_MHz": {"HSE06": 1.88, "DD-PBE0": 1.89, "r²SCAN": 2.13, "PBEsol": 2.01}, "η_in_HSE06": 0.24}, {"nucleus": "²⁵Mg", "count": 1, "role": "the defect's own", "place_Å": "-1.11 -0.25 0.28", "from_the_nearest_atom_with_the_most_spin_Å": 2.33, "neighbours": "5 O at 1.99 to 2.16 Å and 1 N at 2.33 Å", "spin_on_each_atom": {"HSE06": 0.008, "DD-PBE0": 0.008, "r²SCAN": 0.007, "PBEsol": 0.012}, "spin_in_its_sphere_in_HSE06": {"s": -0.002, "p": -0.001, "d": 0.002}, "isotropic_a_MHz": {"HSE06": 1.92, "DD-PBE0": 1.86, "r²SCAN": 1.61, "PBEsol": 1.16}, "axial_b_MHz": {"HSE06": -0.16, "DD-PBE0": -0.16, "r²SCAN": -0.14, "PBEsol": -0.17}, "principal_values_in_HSE06_MHz": [2.23, 1.92, 1.6], "quadrupole_coupling_eQVzz/h_MHz": {"HSE06": 18.5, "DD-PBE0": 18.4, "r²SCAN": 18.4, "PBEsol": 17.8}, "η_in_HSE06": 0.38}, {"nucleus": "¹⁷O", "count": 1, "place_Å": "0.99 -0.60 0.64", "from_the_nearest_atom_with_the_most_spin_Å": 1.26, "neighbours": "1 N at 1.26 Å and 1 Mg at 2.16 Å", "spin_on_each_atom": {"HSE06": 0.562, "DD-PBE0": 0.563, "r²SCAN": 0.558, "PBEsol": 0.56}, "spin_in_its_sphere_in_HSE06": {"s": 0.009, "p": 0.446}, "isotropic_a_MHz": {"HSE06": -25.4, "DD-PBE0": -24.0, "r²SCAN": -38.3, "PBEsol": -8.9}, "core's_part_of_a_in_HSE06_MHz": 41.6, "axial_b_MHz": {"HSE06": 25.7, "DD-PBE0": 25.6, "r²SCAN": 25.4, "PBEsol": 24.2}, "principal_values_in_HSE06_MHz": [-52.4, -49.9, 25.9], "axis_of_b_in_HSE06": "-0.12 -0.66 0.74", "quadrupole_coupling_eQVzz/h_MHz": {"HSE06": -7.59, "DD-PBE0": -7.57, "r²SCAN": -7.61, "PBEsol": -7.04}, "η_in_HSE06": 0.01}, {"nucleus": "¹¹⁵In", "count": 1, "place_Å": "2.41 2.42 0.01", "from_the_nearest_atom_with_the_most_spin_Å": 2.55, "neighbours": "5 O at 2.09 to 2.19 Å and 1 N at 2.55 Å", "spin_on_each_atom": {"HSE06": 0.016, "DD-PBE0": 0.017, "r²SCAN": 0.015, "PBEsol": 0.021}, "spin_in_its_sphere_in_HSE06": {"s": -0.001, "p": 0.005, "d": 0.008}, "isotropic_a_MHz": {"HSE06": -22.0, "DD-PBE0": -21.5, "r²SCAN": -22.1, "PBEsol": 1.56}, "axial_b_MHz": {"HSE06": 5.94, "DD-PBE0": 5.99, "r²SCAN": 5.64, "PBEsol": 6.56}, "principal_values_in_HSE06_MHz": [-28.5, -27.3, -10.1], "axis_of_b_in_HSE06": "0.62 0.78 0.09", "quadrupole_coupling_eQVzz/h_MHz": {"HSE06": 283, "DD-PBE0": 282, "r²SCAN": 267, "PBEsol": 264}, "η_in_HSE06": 0.13}, {"nucleus": "¹¹⁵In", "count": 1, "place_Å": "2.38 -0.28 -2.37", "from_the_nearest_atom_with_the_most_spin_Å": 2.51, "neighbours": "5 O at 2.10 to 2.18 Å and 1 N at 2.51 Å", "spin_on_each_atom": {"HSE06": 0.018, "DD-PBE0": 0.019, "r²SCAN": 0.018, "PBEsol": 0.024}, "spin_in_its_sphere_in_HSE06": {"p": 0.006, "d": 0.009}, "isotropic_a_MHz": {"HSE06": -7.36, "DD-PBE0": -6.6, "r²SCAN": -5.16, "PBEsol": 29.2}, "axial_b_MHz": {"HSE06": 6.64, "DD-PBE0": 6.69, "r²SCAN": 6.26, "PBEsol": 7.19}, "principal_values_in_HSE06_MHz": [-14.6, -13.4, 5.92], "axis_of_b_in_HSE06": "-0.59 0.13 0.80", "quadrupole_coupling_eQVzz/h_MHz": {"HSE06": 200, "DD-PBE0": 200, "r²SCAN": 187, "PBEsol": 184}, "η_in_HSE06": 0.26}, {"nucleus": "¹¹⁵In", "count": 1, "place_Å": "-0.35 2.01 -2.33", "from_the_nearest_atom_with_the_most_spin_Å": 3.07, "neighbours": "5 O at 2.07 to 2.19 Å", "spin_on_each_atom": {"HSE06": 0.001, "DD-PBE0": 0.001, "r²SCAN": 0.001, "PBEsol": 0.002}, "spin_in_its_sphere_in_HSE06": {"s": -0.001, "p": -0.001}, "isotropic_a_MHz": {"HSE06": -9.76, "DD-PBE0": -9.54, "r²SCAN": -7.79, "PBEsol": -6.1}, "axial_b_MHz": {"HSE06": 0.58, "DD-PBE0": 0.59, "r²SCAN": 0.59, "PBEsol": 0.7}, "principal_values_in_HSE06_MHz": [-10.5, -10.2, -8.59], "axis_of_b_in_HSE06": "0.69 -0.57 0.44", "quadrupole_coupling_eQVzz/h_MHz": {"HSE06": -118, "DD-PBE0": -118, "r²SCAN": -112, "PBEsol": -114}, "η_in_HSE06": 0.6}, {"nucleus": "¹⁷O", "count": 1, "place_Å": "3.61 1.12 -1.28", "from_the_nearest_atom_with_the_most_spin_Å": 2.84, "neighbours": "4 In at 2.16 to 2.23 Å", "spin_on_each_atom": {"HSE06": 0.03, "DD-PBE0": 0.03, "r²SCAN": 0.034, "PBEsol": 0.04}, "spin_in_its_sphere_in_HSE06": {"s": 0.001, "p": 0.025}, "isotropic_a_MHz": {"HSE06": -4.31, "DD-PBE0": -4.26, "r²SCAN": -4.99, "PBEsol": -4.3}, "core's_part_of_a_in_HSE06_MHz": 2.12, "axial_b_MHz": {"HSE06": -1.88, "DD-PBE0": -1.89, "r²SCAN": -2.08, "PBEsol": -2.16}, "principal_values_in_HSE06_MHz": [-8.08, -3.35, -1.5], "axis_of_b_in_HSE06": "0.91 0.26 -0.33", "quadrupole_coupling_eQVzz/h_MHz": {"HSE06": -1.05, "DD-PBE0": -1.05, "r²SCAN": -1.04, "PBEsol": -1.02}, "η_in_HSE06": 0.44}, {"nucleus": "¹¹⁵In", "count": 1, "place_Å": "2.39 -0.19 2.92", "from_the_nearest_atom_with_the_most_spin_Å": 3.47, "neighbours": "5 O at 2.10 to 2.17 Å", "spin_on_each_atom": {"HSE06": 0.006, "DD-PBE0": 0.006, "r²SCAN": 0.006, "PBEsol": 0.009}, "spin_in_its_sphere_in_HSE06": {"p": 0.002, "d": 0.002}, "isotropic_a_MHz": {"HSE06": 3.95, "DD-PBE0": 4.17, "r²SCAN": 7.55, "PBEsol": 17.6}, "axial_b_MHz": {"HSE06": 1.95, "DD-PBE0": 1.98, "r²SCAN": 2.07, "PBEsol": 2.48}, "principal_values_in_HSE06_MHz": [7.84, 2.25, 1.75], "axis_of_b_in_HSE06": "0.56 0.09 0.82", "quadrupole_coupling_eQVzz/h_MHz": {"HSE06": 244, "DD-PBE0": 244, "r²SCAN": 231, "PBEsol": 231}, "η_in_HSE06": 0.22}], "zero_field_splitting": {"about": "It's for H = D(Sz² − S(S+1)/3) + E(Sx² − Sy²), and has only the electrons' magnetic dipole interaction, in one spin-polarised determinant. That leaves out spin–orbit coupling, which matters beside heavier atoms, or where two spins share one atom or a diatomic. It isn't corrected for spin contamination, which can change it by tens of per cent. A D or an E under about 150 MHz can be wholly the supercell's, and where E is near D/3, D's sign means little. Unless symmetry makes it zero, a small E beside a large D is rough, and is given only as a bound. It missed its check against 8 measured centres in diamond, SiC and h-BN: HSE06's median error in D's size was 42%, with 6 too large, and PBEsol's was 23%.", "D_MHz": {"HSE06": 35635, "DD-PBE0": 35324, "r²SCAN": 35687, "PBEsol": 28855}, "size_of_E_MHz": {"HSE06": "under 490", "DD-PBE0": "under 480", "r²SCAN": "under 500", "PBEsol": "under 420"}, "axis_in_HSE06": "-0.10 -0.67 0.74"}, "agreement_between_methods": {"about": "Each is against HSE06. The overlap is 1 − Σ|s − s′|/Σ(|s| + |s′|) over all atoms, and is 1 where their spins are the same. The counts and the mean are over the shells above that have a principal value of 5 MHz or more in HSE06, and the mean is of the changes' sizes, in the principal value whose axis lies nearest to that of HSE06's largest. DD-PBE0 has nearly HSE06's share of exact exchange in this host, so their agreement is little test.", "DD-PBE0": {"overlap_of_the_atoms'_spins": 1.0, "shells_with_the_same_sign_of_a": "7 of 7", "same_strongest_shell": true, "mean_change_in_the_largest_principal_value_percent": 3}, "r²SCAN": {"overlap_of_the_atoms'_spins": 0.98, "shells_with_the_same_sign_of_a": "7 of 7", "same_strongest_shell": true, "mean_change_in_the_largest_principal_value_percent": 24}, "PBEsol": {"overlap_of_the_atoms'_spins": 0.95, "shells_with_the_same_sign_of_a": "5 of 7", "same_strongest_shell": false, "mean_change_in_the_largest_principal_value_percent": 88}}, "host_crystal": {"space_group": "Ia-3", "primitive_cell_Å": ["5.0785 5.0785 5.0785", "5.0785 -5.0785 -5.0785", "-5.0785 5.0785 -5.0785"], "supercell_matrix": [[-1, 1, 0], [-1, -1, -2], [-1, -2, -1]], "nearest_image_Å": 14.4}, "run_times": ["a rough start in PBEsol or PBEsol+U, an HSE06 relaxation, and the couplings in HSE06 and then in the three other methods, in VASP (160 atoms): 12,670 s on 32 vCPUs (AMD EPYC)."]}